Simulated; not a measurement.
{"series": "Core levels after adsorption of compounds of Al on TiN(111), with a full layer of O in the places of the next N, and H on one O in three", "what_changes": "the ligands", "about": "These values are gathered from the members' own records, and the series may have further members that aren't given here. A pair of members is compared in the methods that have both. The methods disagree on it if two put it in opposite orders, each by more than any stated margin, and it's otherwise too close to tell if one is within that margin. Signs are counted likewise. A percentage is null where the mean size is within the margin. Agreement between methods doesn't show that they're right.", "quantities": [{"quantity": "Al 2p3/2 binding energy from the Fermi level, in eV", "methods_and_checks": ["Plane-wave PAW DFT in VASP 6.6.1, as the difference of total energies with and without a core hole, corrected on a surface for the hole's periodic images. Each functional takes the same structure, which r²SCAN+rVV10 in our DFT code relaxed, mostly from a learned potential's proposal. Each element's binding energies are tied to one measured line, so the functionals' agreement on their size shows little, and it's their changes between members that test them. The runs have a frozen core, and on our test molecules r²SCAN's 2p shifts of Al, Si, P and S were on average 6 to 7% larger than all-electron PySCF's, by up to 0.6 eV, and some metals' were off by as large a share or more. A small shift whose initial- and final-state parts nearly cancel can be off by a larger one. A member with unlike atoms of an element gives the sort that its note names. Unless the quantity names an element, that atom can be of another element from one member to the next, as the one that binds comes first. Outside metals each face has its own zero, its vacuum level, so a change of binding energy between faces includes that of their potentials, and spectra wouldn't show it as it stands. Members can differ in their site and coverage, and their own records have the known errors."], "members": [{"member": "AlCl3", "note": "2p3/2 of Al in AlCl3, bonded to 3 Cl, and to O of the surface; its sort is unchecked against measurements", "r²SCAN": 75.35, "RPBE": 75.17, "PBEsol": 75.04}, {"member": "AlMe2Cl", "note": "2p3/2 of Al in AlMe2Cl, bonded to 2 C and Cl, and to O of the surface; its sort is unchecked against measurements", "r²SCAN": 73.6, "RPBE": 73.55, "PBEsol": 73.43}, {"member": "AlMe3", "note": "2p3/2 of Al in AlMe3, bonded to 3 C, and to O of the surface; its sort is unchecked against measurements", "r²SCAN": 72.7, "RPBE": 72.69, "PBEsol": 72.58}, {"member": "AlEt3", "note": "2p3/2 of Al in AlEt3, bonded to 3 C, and to O of the surface; its sort is unchecked against measurements", "r²SCAN": 72.62, "RPBE": 72.62, "PBEsol": 72.5}], "agreement": {"margin": 0.1, "all methods": {"on_each_member's_sign": {"agree": 4, "disagree": 0}, "on_each_pair's_order": {"agree": 5, "disagree": 0, "too_close_to_tell": 1}}, "RPBE against r²SCAN": {"on_each_member's_sign": {"agree": 4, "disagree": 0}, "on_each_pair's_order": {"agree": 5, "disagree": 0, "too_close_to_tell": 1}, "mean_difference": -0.06, "mean_absolute_difference_as_percent_of_the_mean_size": 0.1, "mean_absolute_difference_in_changes_between_members_as_percent_of_their_mean_size": 6.4}, "PBEsol against r²SCAN": {"on_each_member's_sign": {"agree": 4, "disagree": 0}, "on_each_pair's_order": {"agree": 5, "disagree": 0, "too_close_to_tell": 1}, "mean_difference": -0.18, "mean_absolute_difference_as_percent_of_the_mean_size": 0.2, "mean_absolute_difference_in_changes_between_members_as_percent_of_their_mean_size": 6.8}}}, {"quantity": "shift of the named atom's line from the free molecule's, in eV", "methods_and_checks": ["Plane-wave PAW DFT in VASP 6.6.1, as the difference of total energies with and without a core hole, corrected on a surface for the hole's periodic images. Each functional takes the same structure, which r²SCAN+rVV10 in our DFT code relaxed, mostly from a learned potential's proposal. Each element's binding energies are tied to one measured line, so the functionals' agreement on their size shows little, and it's their changes between members that test them. The runs have a frozen core, and on our test molecules r²SCAN's 2p shifts of Al, Si, P and S were on average 6 to 7% larger than all-electron PySCF's, by up to 0.6 eV, and some metals' were off by as large a share or more. A small shift whose initial- and final-state parts nearly cancel can be off by a larger one. A member with unlike atoms of an element gives the sort that its note names. Unless the quantity names an element, that atom can be of another element from one member to the next, as the one that binds comes first. Outside metals each face has its own zero, its vacuum level, so a change of binding energy between faces includes that of their potentials, and spectra wouldn't show it as it stands. Members can differ in their site and coverage, and their own records have the known errors."], "members": [{"member": "AlCl3", "note": "2p3/2 of Al in AlCl3, bonded to 3 Cl, and to O of the surface; counted from free AlCl3's Al bonded to 3 Cl; its sort is unchecked against measurements", "r²SCAN": -3.81, "RPBE": -3.87, "PBEsol": -3.81}, {"member": "AlMe2Cl", "note": "2p3/2 of Al in AlMe2Cl, bonded to 2 C and Cl, and to O of the surface; counted from free AlMe2Cl's Al bonded to 2 C and Cl; its sort is unchecked against measurements", "r²SCAN": -3.37, "RPBE": -3.44, "PBEsol": -3.38}, {"member": "AlMe3", "note": "2p3/2 of Al in AlMe3, bonded to 3 C, and to O of the surface; counted from free AlMe3's Al bonded to 3 C; its sort is unchecked against measurements", "r²SCAN": -3.16, "RPBE": -3.24, "PBEsol": -3.18}, {"member": "AlEt3", "note": "2p3/2 of Al in AlEt3, bonded to 3 C, and to O of the surface; counted from free AlEt3's Al bonded to 3 C; its sort is unchecked against measurements", "r²SCAN": -2.81, "RPBE": -2.88, "PBEsol": -2.81}], "agreement": {"margin": 0.1, "all methods": {"on_each_member's_sign": {"agree": 4, "disagree": 0}, "on_each_pair's_order": {"agree": 6, "disagree": 0}}, "RPBE against r²SCAN": {"on_each_member's_sign": {"agree": 4, "disagree": 0}, "on_each_pair's_order": {"agree": 6, "disagree": 0}, "mean_difference": -0.07, "mean_absolute_difference_as_percent_of_the_mean_size": 2.1, "mean_absolute_difference_in_changes_between_members_as_percent_of_their_mean_size": 1.9}, "PBEsol against r²SCAN": {"on_each_member's_sign": {"agree": 4, "disagree": 0}, "on_each_pair's_order": {"agree": 6, "disagree": 0}, "mean_difference": -0.0075, "mean_absolute_difference_as_percent_of_the_mean_size": 0.2, "mean_absolute_difference_in_changes_between_members_as_percent_of_their_mean_size": 2.2}}}, {"quantity": "Cl 2p3/2 binding energy from the Fermi level, in eV", "methods_and_checks": ["Plane-wave PAW DFT in VASP 6.6.1, as the difference of total energies with and without a core hole, corrected on a surface for the hole's periodic images. Each functional takes the same structure, which r²SCAN+rVV10 in our DFT code relaxed, mostly from a learned potential's proposal. Each element's binding energies are tied to one measured line, so the functionals' agreement on their size shows little, and it's their changes between members that test them. The runs have a frozen core, and on our test molecules r²SCAN's 2p shifts of Al, Si, P and S were on average 6 to 7% larger than all-electron PySCF's, by up to 0.6 eV, and some metals' were off by as large a share or more. A small shift whose initial- and final-state parts nearly cancel can be off by a larger one. A member with unlike atoms of an element gives the sort that its note names. Unless the quantity names an element, that atom can be of another element from one member to the next, as the one that binds comes first. Outside metals each face has its own zero, its vacuum level, so a change of binding energy between faces includes that of their potentials, and spectra wouldn't show it as it stands. Members can differ in their site and coverage, and their own records have the known errors."], "members": [{"member": "AlCl3", "note": "2p3/2 of Cl in AlCl3, bonded to Al; its sort is unchecked against measurements", "r²SCAN": 199.62, "RPBE": 199.6, "PBEsol": 199.59}, {"member": "AlMe2Cl", "note": "2p3/2 of Cl in AlMe2Cl, bonded to Al; its own record has a doubt; its sort is unchecked against measurements. With a hole in every cell the work function is under 2 eV, so the species probably draws too many electrons.", "r²SCAN": 199.11, "RPBE": 199.1, "PBEsol": 199.08}], "agreement": {"margin": 0.1, "all methods": {"on_each_member's_sign": {"agree": 2, "disagree": 0}, "on_each_pair's_order": {"agree": 1, "disagree": 0}}, "RPBE against r²SCAN": {"on_each_member's_sign": {"agree": 2, "disagree": 0}, "on_each_pair's_order": {"agree": 1, "disagree": 0}, "mean_difference": -0.015, "mean_absolute_difference_as_percent_of_the_mean_size": 0.0, "mean_absolute_difference_in_changes_between_members_as_percent_of_their_mean_size": 2.0}, "PBEsol against r²SCAN": {"on_each_member's_sign": {"agree": 2, "disagree": 0}, "on_each_pair's_order": {"agree": 1, "disagree": 0}, "mean_difference": -0.03, "mean_absolute_difference_as_percent_of_the_mean_size": 0.0, "mean_absolute_difference_in_changes_between_members_as_percent_of_their_mean_size": 0.0}}}, {"quantity": "C 1s binding energy from the Fermi level, in eV", "methods_and_checks": ["Plane-wave PAW DFT in VASP 6.6.1, as the difference of total energies with and without a core hole, corrected on a surface for the hole's periodic images. Each functional takes the same structure, which r²SCAN+rVV10 in our DFT code relaxed, mostly from a learned potential's proposal. Each element's binding energies are tied to one measured line, so the functionals' agreement on their size shows little, and it's their changes between members that test them. The runs have a frozen core, and on our test molecules r²SCAN's 2p shifts of Al, Si, P and S were on average 6 to 7% larger than all-electron PySCF's, by up to 0.6 eV, and some metals' were off by as large a share or more. A small shift whose initial- and final-state parts nearly cancel can be off by a larger one. A member with unlike atoms of an element gives the sort that its note names. Unless the quantity names an element, that atom can be of another element from one member to the next, as the one that binds comes first. Outside metals each face has its own zero, its vacuum level, so a change of binding energy between faces includes that of their potentials, and spectra wouldn't show it as it stands. Members can differ in their site and coverage, and their own records have the known errors."], "members": [{"member": "AlMe2Cl", "note": "1s of C in AlMe2Cl, bonded to 3 H and Al; its own record has a doubt; its sort is unchecked against measurements. With a hole in every cell the work function is under 2 eV, so the species probably draws too many electrons.", "r²SCAN": 283.76, "RPBE": 283.83, "PBEsol": 283.81}, {"member": "AlMe3", "note": "1s of C in AlMe3, bonded to 3 H and Al; its own record has a doubt; its sort is unchecked against measurements. With a hole in every cell the work function is under 2 eV, so the species probably draws too many electrons.", "r²SCAN": 283.57, "RPBE": 283.67, "PBEsol": 283.64}, {"member": "AlEt3", "note": "1s of C in AlEt3, bonded to 2 H, C and Al; its own record has a doubt; its sort is unchecked against measurements. With a hole in every cell the work function is under 2 eV, so the species probably draws too many electrons.", "r²SCAN": 283.62, "RPBE": 283.68, "PBEsol": 283.73}], "agreement": {"margin": 0.1, "all methods": {"on_each_member's_sign": {"agree": 3, "disagree": 0}, "on_each_pair's_order": {"agree": 1, "disagree": 0, "too_close_to_tell": 2}}, "RPBE against r²SCAN": {"on_each_member's_sign": {"agree": 3, "disagree": 0}, "on_each_pair's_order": {"agree": 2, "disagree": 0, "too_close_to_tell": 1}, "mean_difference": 0.0767, "mean_absolute_difference_as_percent_of_the_mean_size": 0.0, "mean_absolute_difference_in_changes_between_members_as_percent_of_their_mean_size": 21.1}, "PBEsol against r²SCAN": {"on_each_member's_sign": {"agree": 3, "disagree": 0}, "on_each_pair's_order": {"agree": 1, "disagree": 0, "too_close_to_tell": 2}, "mean_difference": 0.0767, "mean_absolute_difference_as_percent_of_the_mean_size": 0.0, "mean_absolute_difference_in_changes_between_members_as_percent_of_their_mean_size": 31.6}}}]}